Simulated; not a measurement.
{"formula": "Ti4Ta2Nb2W", "space_group": "P-1", "property": "optical response and colour of a metal", "method": {"name": "r²SCAN", "program": "dft", "known_error": "In our tests on 21 metals, its reflectance near 633 nm missed the measured one by 4 percentage points in the median, but by 19 to 28 in copper, TiN and AuAl₂, and in an earlier test by 38 in VN."}, "notes": ["The spectrum is that of independent particles, without local fields or spin–orbit coupling. The free electrons' damping isn't calculated, but taken as 0.1 eV. The transitions between bands are smeared by 0.1 eV, and their lifetimes, which would smooth peaks and dips, are left out.", "A reflectance is a flat surface's at normal incidence, and the colour is that of its mirror reflection in daylight. They and ε are means over polarisations. The film is free-standing and has that mean ε, and the sunlight is AM1.5G. The sphere is far smaller than the wavelength, and a value for a range is a mean over photon energy. The dip is the lowest clear local minimum from 390 to 750 nm, and its place is only rough.", "The lowest plasmon is taken as the first energy at which ε₁ rises through zero with an ε₂ under 2, or under 5 if that zero is sharp. The strongest peak of energy loss can lie far higher. Over 8 eV ε₁ often grazes zero, so the plasmon can be many eV wide, and another zero could have counted. Its energy hasn't been tested against measurement."], "values": {"unscreened_plasma_energy_of_free_electrons_eV": 4.06, "least_unscreened_plasma_energy_over_polarisations_eV": 3.81, "polarisation_of_plasmon_and_onset": "in the direction in which the crystal conducts best", "lowest_plasmon_eV": 9.94, "interband_onset_eV": null, "reflectance_percent": {"450 nm": 49, "550 nm": 47, "633 nm": 55, "650 nm": 58}, "permittivity_at_633_nm": {"ε1": -4.3, "ε2": 14}, "dip_in_reflectance": {"wavelength_nm": 530, "reflectance_percent": 47}, "interband_ε2": {"0.5 eV": 124, "0.75 eV": 79, "1 eV": 52, "1.25 eV": 33, "1.5 eV": 22, "2 eV": 14, "3 eV": 16, "5 eV": 14}, "plasmonic_quality_−ε1/ε2_at_633_nm": 0.3, "colour_CIELAB": {"L*": 75, "a*": 5, "b*": 0, "C*": 5}, "sunlight_absorbed_by_an_opaque_piece_percent": 35, "daylight_through_a_10_nm_film_percent": 29, "width_of_hyperbolic_range_eV": 0.0, "absorption_of_a_small_sphere_in_water_um2_per_um3": {"400 to 700 nm": 15, "700 to 1350 nm": 4.1}, "mean_interband_ε2_from_800_to_2500_nm": 57}, "structure": {"cell": {"a": 5.401, "b": 5.414, "c": 5.395, "alpha": 95.24, "beta": 94.46, "gamma": 94.45}, "sites": [["Ti", "2i", 0.2212, 0.8942, 0.5831], ["Ti", "2i", 0.422, 0.7748, 0.1019], ["Ta", "2i", 0.1023, 0.4241, 0.7746], ["Nb", "2i", 0.3281, 0.327, 0.3312], ["W", "1a", 0, 0, 0]], "relaxed_in": "r²SCAN", "starting_structure": "a calculated one from the Alexandria database"}, "ground_state": {"method": "r²SCAN", "program": "dft", "energy_above_hull_meV_per_atom": 54, "magnetic_order": "none"}, "notes_on_the_results": {"notes": ["The free electrons' plasma energy is 4.06 eV (4.4 at 46° from b, 3.9 at 45° from b and 3.8 at 36° from a). The plasmon is given for light polarised in the direction in which the crystal conducts best. That polarisation's ε₁ first rises through zero at 2.25 eV, but with an ε₂ of 13 that is too damped to count as a plasmon. The lowest zero that is sharp, or has little loss, is the plasmon at 9.94 eV.", "Up to 8 eV, the mean ε₂ of the transitions between bands has a local peak of 20 at 4.4 eV. For light polarised in the direction in which the crystal conducts best, the ε₂ of the transitions between bands is already over 1 at 0.3 eV, the lowest energy that is looked at, so no onset is given. A clear window, in which it stays under 1 just above the plasmon, is looked for only where the plasmon lies under 5 eV.", "At 633 nm, depending on the polarisation, the reflectance runs from 54 to 57%, a contrast of 3 points.", "The absorption of a small sphere of it in water has no strong, clear peak between 0.5 and 5 eV, but rises to 34 μm² per μm³ by 5 eV. The sphere's plasmon needs ε₁ near −3.5 and a small ε₂.", "From 4.08 eV to 4.24 eV, ε₁ is negative for one polarisation and positive for another, and that is the widest of several such stretches. But to count as hyperbolic it has to be larger in size than ε₂ in both, and no such range is 0.05 eV wide. Within that stretch it comes nearest at 4.16 eV, where ε is −0.86 + 19i at 27° from b and 0.74 + 18i at 24° from a."]}, "run_times": {"this_property": ["r²SCAN single point with independent-particle optics (9 atoms, 392 k-points, 196-point k-mesh for the optics, 151 bands, k·p interpolation between the k-points): 1.7 min on 16 vCPUs (AMD EPYC)."]}}